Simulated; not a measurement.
{"formula": "Te2O3F2", "space_group": "P-1", "property": "band gap", "method": {"name": "HSE06, without phonons or spin–orbit coupling, but for the values that name the coupling", "program": "dft"}, "notes": ["HSE06's band edges were sought on its k-mesh, at points where the ground state's bands lie at or near their edges, and where its own levels pointed to a narrower gap. So a place that symmetry doesn't fix is usually taken from those bands, and is only rough.", "The change that spin–orbit coupling makes to the gap is from HSE06 made self-consistent with it.", "Coordinates of k are in the reciprocal axes of the conventional cell."], "values": {"band_gap_eV": 4.66, "gap_type": "indirect", "valence_top_at": "zone-boundary point k = (0.5, 0.5, −0.5)", "conduction_bottom_at": "near k = (−0.18, 0.14, 0.56)", "least_direct_gap_eV": 4.81, "least_direct_gap_at": "near k = (−0.16, 0.15, 0.52)", "band_gap_with_spin_orbit_eV": 4.59, "least_direct_gap_with_spin_orbit_eV": 4.73}, "structure": {"cell": {"a": 5.072, "b": 6.225, "c": 6.821, "alpha": 98.32, "beta": 110.6, "gamma": 92.58}, "sites": [["Te", "2i", 0.1189, 0.4026, 0.2151], ["Te", "2i", 0.3639, 0.028, 0.7552], ["O", "2i", 0.0103, 0.8726, 0.7044], ["O", "2i", 0.14, 0.6838, 0.0665], ["O", "2i", 0.3874, 0.1504, 0.07], ["F", "2i", 0.1763, 0.4606, 0.708], ["F", "2i", 0.3897, 0.802, 0.5223]], "relaxed_in": "r²SCAN+rVV10", "starting_structure": "a calculated one from the Materials Project"}, "ground_state": {"method": "r²SCAN+rVV10", "program": "dft", "energy_above_hull_meV_per_atom": 0, "band_gap_eV": 3.82, "band_gap_with_spin_orbit_eV": 3.75, "magnetic_order": "none"}, "notes_on_the_results": {"on_the_method": {"known_error": "In our tests on crystals other than halides to which it gave 4 to 6 eV, HSE06 missed 14 measured band gaps by 0.4 eV on average, nearly always too narrow, and 28 edges of absorption by as much, either way."}}, "run_times": {"this_property": ["HSE06 single point with band energies, 2 runs (14 atoms): 43 s (24 k-points, bands at 3 k-points) and 87 s (36 k-points, bands at 6 k-points) on 16 vCPUs (AMD EPYC).", "HSE06+SOC single point with band energies (14 atoms, 24 k-points, bands at 3 k-points): 4.7 min on 16 vCPUs (AMD EPYC).", "Together these used 1.8 vCPU-hours."]}}